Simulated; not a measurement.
{"property": "capture of carriers at a defect's level", "host": "β-Si₃N₄", "formula": "Si3N4", "space_group": "P6_3/m", "defect": "Sb on a site of Si", "symbol": "Sb_Si", "level": "(0/-1)", "method": "Every value is calculated by DFT, and not measured, in our plane-wave PAW DFT code. Each is under its method's name: the screened hybrid HSE06; DD-r²SCAN, which is r²SCAN with a share of 1/ε∞ = 0.248 of unscreened exact exchange; the middle-range hybrid HISS; or plain r²SCAN, whose gap is too narrow. The cell has 168 sites, on r²SCAN's lattice, with one mean-value k-point and smooth cutoffs centred on 480 eV (HSE06 and HISS) and 510 eV (DD-r²SCAN and r²SCAN). Each charge's start came from a search of many sites, shapes and spins in r²SCAN and HSE06. HSE06 relaxed those starts. To find two states that a downhill path joins, one charge's structure is then given the other charge and relaxed. Each method relaxed both states at those spins, and followed each along the line through the minima, with closed shells kept unpolarised. Lower electronic states were searched for at both minima's structures, and not at the other points. The points take a looser SCF tolerance than the default, which moved a test's energy by under 0.2 meV. Where the carrier leaves its orbital on the defect, the difference of the two curves is extended as a straight line. Levels have Kumagai and Oba's correction (Phys. Rev. B 89, 195205), and count from that method's own band edges. The ions beyond the cell are added, as a second vibration that a point charge displaces, to the relaxation energies, Huang–Rhys factors, light, barriers and cross-sections. Cross-sections follow Alkauskas, Yan and Van de Walle (Phys. Rev. B 90, 075202), on each method's anharmonic curves. All take HSE06's electron–phonon coupling with the bands within 26 meV of the edge, uncorrected for the cell's charge, and a point charge's Sommerfeld factor at HSE06's harmonic mean mass. That analysis is by our own code. There is no spin–orbit coupling, dispersion term, vibrational entropy or narrowing of the gap by vibrations.", "lab_check": {"result": "This kind missed most of the marks that were set before it was compared with measurements. Only its levels passed. The figures are HSE06's, mostly for Si, Ge and GaN, and no gate oxide or silicon nitride was checked.", "levels": "Passed in HSE06 and DD-r²SCAN, and missed in the other two. 55 of 57 were found, and missed by 0.13 eV on average (10% of the gap), and by up to 0.67. DD-r²SCAN's missed by 0.13, HISS's by 0.18 and r²SCAN's by 0.28. Differences within a host missed by 0.14 eV, which is 90% of their mean size, though those over 0.2 eV had the right sign in 93% of pairs. The only three in oxides (Ga₂O₃ and ZnO) were all about 0.4 eV too shallow (34 to 71% of their depth). HSE06's gaps of GaN and AlN are 8% too narrow, and the other hybrids' 5 to 16% too wide. Oxides' gaps may be further off.", "relaxation_energies": "Missed. 20 were too large by 0.17 eV on average (53% of the measured mean), as an offset and not a factor, and the other hybrids' were larger still. In GaN about 0.07 eV of that comes from how the measured ones are defined. Changes within a host were good to 28%, and those over 0.1 eV had the right sign in 96% of pairs. Ten phonon energies were 37% too low, largely as they leave out the ions beyond the cell.", "light": "Missed. All 16 energies were too low, by 0.45 eV on average (17%; DD-r²SCAN's missed by 12% and HISS's by 11%) and by up to 1.3 in ZnO, though changes over 0.2 eV within a host all had the right sign. Ten widths in GaN were within 11% on average, but their order was unreliable.", "cross_sections": "Missed badly. 30 of 44 got a value. The 16 that release under three times their relaxation energy were off by a median factor of 10, and by up to 10⁵. The other 14 were off by a median factor of about 6,000, and by up to 10¹⁰ or more, nearly all too low, as were all 7 at attractive centres.", "barriers": "Missed. The cross-sections' own had a value for only 11, which missed by 0.02 eV on average, or as much as their size. Of the 16 classical barriers on the curves, 8 were under 0.1 eV, and the rest were 0.12 to 2.3 eV. So a high barrier or a small cross-section here doesn't show that the real capture is slow."}, "known_error": "A random sample, of 69 levels of 25 defects, was repeated in HSE06 in a cell about twice as large, at one k-point. In gaps over 2 eV the levels moved by 0.3% of the gap on average, the relaxation energies by 1.5% of their mean and the barriers by 5% of theirs. In narrower gaps those were 1.3%, 7% and 27%, the last mostly in a few cases. Cross-sections typically moved under twofold, but at worst by over 10⁵ (in Ge). By the later, fuller set of those repeats, about one in nine distances between the minima, and one in seven Huang–Rhys factors, moved by 10% or more. Searching 26 crossings in all coordinates changed their barriers by about 20% of their mean, and lowered 5 by over 0.1 eV. In a small cell, VASP's HSE06 repeated 172 sums of the two relaxation energies to 0.3% of their mean in the wider gaps, and to 0.5% in the narrower. In one more it ended in another electronic state, and was 55% higher. A barrier that rests on an extended curve is rough. Searching 47 defects again, with three times the random moves, found a state that was over 0.1 eV lower at 5 of their 154 stable charges (3%), all in oxides.", "definitions": "Q is the mass-weighted distance along the straight line from the higher charge's minimum (x = 0) to the lower's (x = 1). A charge's relaxation energy is its energy at the other's structure above its own minimum. Its phonon energy is from the cell's curvature along Q about that minimum, and its Huang–Rhys factor counts the phonons in its relaxation. A barrier on the curves is the least classical energy at which the two states meet, with the carrier at its band's edge. Tunnelling or a crossing off the line can make a real activation energy far lower, and a repulsive centre's field adds to it. Marcus's is (released − λ)²/4λ, for the mean relaxation energy λ, where the two are within twofold. A capture is inverted if it releases more than the final charge's relaxation energy. Light's energies are vertical ones, between the level and that band's edge. They're given where they lie in the gap and both charges keep the carrier on the defect, and don't show that it glows. A width is at half height, for a Gaussian. It takes one vibration along the line for all those in the cell, and so is narrower than they would give wherever soft and stiff ones both take part. A cross-section is for direct capture by many phonons alone, into one final structure, and is the coefficient over √(3kT/m), with the density-of-states mass. It leaves out capture through excited or hydrogen-like states, other vibrations, Auger capture and light, so a real one can be far larger. The carrier is taken to be in its band, though many oxides trap holes by themselves. A host's atom between the sites, with an empty site beside it, has sometimes just swung aside by about 1 Å, with its bonds whole. A small v is a vacancy.", "notes_with_values_in_HSE06_unless_they_name_another_method": ["Some of these results are doubtful; see the notes after them."], "band_gap_eV": {"HSE06": 5.77, "DD-r²SCAN": 6.95, "HISS": 6.62, "r²SCAN": 4.99}, "level_above_valence_band_eV": {"HSE06": 1.72, "DD-r²SCAN": 2.35, "HISS": 2.26, "r²SCAN": 1.16}, "distance_between_the_minima_u½Å": {"HSE06": 1.11, "DD-r²SCAN": 1.11, "HISS": 1.11, "r²SCAN": 1.08}, "longest_move_of_an_atom_Å": {"HSE06": 0.11, "DD-r²SCAN": 0.11, "HISS": 0.11, "r²SCAN": 0.1}, "part_of_each_relaxation_energy_from_ions_beyond_the_cell_eV": 0.21, "states": [{"charge": 0, "net_spin_μB": 1, "structure_in_HSE06": "One Sb lies between the sites, with 4 N at 2.04 to 2.52 Å. A 4-fold site of Si is empty, 1.72 Å from the Sb.", "relaxation_energy_eV": {"HSE06": 0.88, "DD-r²SCAN": 0.95, "HISS": 0.99, "r²SCAN": 0.75}, "phonon_energy_meV": {"HSE06": 66, "DD-r²SCAN": 69, "HISS": 71, "r²SCAN": 64}, "Huang_Rhys_factor": {"HSE06": 12.0, "DD-r²SCAN": 12.0, "HISS": 13.0, "r²SCAN": 10.0}}, {"charge": -1, "net_spin_μB": 0, "structure_in_HSE06": "One Sb lies between the sites, with 4 N at 2.03 to 2.53 Å. A 4-fold site of Si is empty, 1.69 Å from the Sb.", "relaxation_energy_eV": {"HSE06": 0.96, "DD-r²SCAN": 1.01, "HISS": 1.04, "r²SCAN": 0.89}, "phonon_energy_meV": {"HSE06": 74, "DD-r²SCAN": 77, "HISS": 79, "r²SCAN": 73}, "Huang_Rhys_factor": {"HSE06": 12.0, "DD-r²SCAN": 12.0, "HISS": 12.0, "r²SCAN": 11.0}}], "electron_capture": {"reaction": "Sb_Si(0) + e⁻ → Sb_Si(-1)", "centre": "neutral", "energy_released_eV": {"HSE06": 4.05, "DD-r²SCAN": 4.6, "HISS": 4.36, "r²SCAN": 3.83}, "barrier_on_the_curves_eV": {"DD-r²SCAN": "over 2.5", "HISS": "over 2.5"}, "Marcus's_barrier_eV": {"HSE06": "over 2.5", "DD-r²SCAN": "over 2.5", "HISS": "over 2.5", "r²SCAN": "over 2.5"}, "emitted_light_eV": {"HSE06": 3.09, "DD-r²SCAN": 3.59, "HISS": 3.32, "r²SCAN": 2.93}, "its_width_at_0_K_eV": {"HSE06": 0.67, "DD-r²SCAN": 0.69, "HISS": 0.7, "r²SCAN": 0.65}, "absorbed_light_that_frees_the_carrier_eV": {"HSE06": 4.93, "DD-r²SCAN": 5.55, "HISS": 5.35, "r²SCAN": 4.58}, "doubts_on_the_cross_section": "In HSE06 the capture releases over three times its relaxation energy, where one vibration gives far too little, and other routes usually take over. The coupling along the line is very weak, as it is where symmetry forbids it, so other vibrations, or a band just past the edge, may carry the capture.", "direct_multiphonon_cross_section_at_300_K_cm²": {"HSE06": "under 1e-24", "DD-r²SCAN": "under 1e-24", "HISS": "under 1e-24", "r²SCAN": "under 1e-24"}, "in_HSE06": {"coupling_eV_per_u½Å": 0.0002, "coupling_taken_at": "Sb_Si(-1)", "Sommerfeld_factor_at_300_K": 1.0}}, "hole_capture": {"reaction": "Sb_Si(-1) + h⁺ → Sb_Si(0)", "centre": "attractive", "energy_released_eV": {"HSE06": 1.72, "DD-r²SCAN": 2.35, "HISS": 2.26, "r²SCAN": 1.16}, "barrier_rests_on_an_extended_curve_in": "HSE06, DD-r²SCAN, HISS and r²SCAN", "barrier_on_the_curves_eV": {"r²SCAN": 0.08}, "Marcus's_barrier_eV": {"HSE06": 0.18, "DD-r²SCAN": 0.47, "HISS": 0.38, "r²SCAN": 0.04}, "emitted_light_eV": {"HSE06": 0.84, "DD-r²SCAN": 1.4, "HISS": 1.27, "r²SCAN": 0.41}, "its_width_at_0_K_eV": {"HSE06": 0.62, "DD-r²SCAN": 0.66, "HISS": 0.68}, "absorbed_light_that_frees_the_carrier_eV": {"HSE06": 2.67, "DD-r²SCAN": 3.36, "HISS": 3.31, "r²SCAN": 2.05}, "doubts_on_the_cross_section": "An attractive centre often captures much faster through its hydrogen-like states. A value over 4.2e-14 cm² passes what s-wave scattering allows at 300 K, so it only shows that the capture is very fast.", "direct_multiphonon_cross_section_at_300_K_cm²": {"HSE06": 4.4e-15, "DD-r²SCAN": 4.2e-17, "HISS": 2.1e-16, "r²SCAN": 4.2e-14}, "its_range_among_the_hybrids_in_decades": 2.0, "in_HSE06": {"coupling_eV_per_u½Å": 0.049, "coupling_taken_at": "Sb_Si(0)", "Sommerfeld_factor_at_300_K": 21.0, "coefficient_at_300_K_cm³_per_s": 5.1e-08, "cross_section_cm²": {"150 K": 7.4e-15, "450 K": 4e-15}, "its_activation_energy_near_300_K_eV": -0.01}}, "agreement_between_methods": {"the_level_lies": {"in the gap's lower half": "HSE06, DD-r²SCAN, HISS and r²SCAN"}, "the_lower_barrier_on_the_curves_is": {"the hole's": "HSE06, DD-r²SCAN, HISS and r²SCAN"}, "the_electron's_capture_is": {"inverted": "HSE06, DD-r²SCAN, HISS and r²SCAN"}, "the_hole's_capture_is": {"inverted": "HSE06, DD-r²SCAN, HISS and r²SCAN"}, "range_of_λ_among_the_hybrids_as_percent_of_its_mean": 10}, "atoms_in_HSE06": {"orbital_that_takes_the_carrier": "By Löwdin's projections at x = 0.5 and one k-point, which can make like atoms differ, it has 68% on N1 (mostly p), 6% on N5 (mostly p) and 6% on N6 (mostly p), and 3% on the half of the atoms that is furthest from the defect.", "bonds_and_near_distances_that_change_most_Å_from_0_to_-1": ["N1–Si2 1.719 → 1.622", "Si1–N1 1.717 → 1.621", "Si2–N10 1.746 → 1.786", "Si1–N9 1.738 → 1.775", "Si1–N8 1.738 → 1.775", "N7–Si2 1.735 → 1.771"], "columns": "atom | place at x = 0, in Å from the defect's middle | move to x = 1, in Å | moments at x = 0 and 1, in μB | Bader charges likewise", "nearest_atoms": ["Sb1 | 0.72 0.47 0.00 | -0.03 -0.02 0.00 | 0.00 0.00 | 1.71 1.71", "N1 | -2.40 -1.17 0.00 | 0.01 0.00 0.00 | 0.68 0.00 | -1.68 -2.30", "N2 | 0.31 -0.86 1.52 | 0.00 0.00 0.01 | 0.00 0.00 | -2.16 -2.16", "N3 | 0.31 -0.86 -1.52 | 0.00 0.00 -0.01 | 0.00 0.00 | -2.16 -2.16", "N4 | -1.07 1.43 0.00 | -0.01 0.01 0.00 | 0.00 0.00 | -2.17 -2.17", "Si1 | -2.52 -2.88 0.00 | 0.01 0.10 0.00 | 0.05 0.00 | 3.19 3.18", "Si2 | -3.73 -0.09 0.00 | 0.09 -0.05 0.00 | 0.05 0.00 | 3.19 3.18", "N10 | -5.17 -1.07 0.00 | 0.00 0.01 0.00 | 0.00 0.00 | -2.40 -2.40"]}, "curves_in_HSE06": {"columns": "x | Q in u½Å | the cell's energy in eV above its own minimum, of Sb_Si(0) | of Sb_Si(-1). Brackets mark a point that the curve leaves out, as one charge's electrons are changing their state there or before it, and a dash one that wasn't obtained.", "points": ["-2.11 | -2.34 | 2.585 | 6.171", "-1.52 | -1.69 | 1.388 | 4.247", "-0.98 | -1.09 | 0.590 | 2.723", "-0.46 | -0.51 | 0.135 | 1.545", "0.00 | 0.00 | 0.000 | 0.749", "0.25 | 0.28 | 0.041 | 0.429", "0.50 | 0.56 | 0.165 | 0.195", "0.75 | 0.83 | 0.375 | 0.050", "1.00 | 1.11 | 0.670 | 0.000", "1.42 | 1.58 | (1.231) | 0.149", "1.84 | 2.05 | – | 0.614", "2.25 | 2.51 | – | 1.415", "2.67 | 2.97 | – | 2.618"]}, "host_crystal": {"primitive_cell_Å": ["0.0000 0.0000 -2.9061", "3.8027 -6.5865 0.0000", "-7.6055 0.0000 0.0000"], "supercell_matrix": [[0, 2, 1], [0, 1, -1], [-4, -1, 0]], "nearest_image_Å": 13.2, "means_over_directions_in_r²SCAN": {"optical_permittivity": 4.02, "static_permittivity": 7.75, "mean_longitudinal_optical_phonon_meV": 130}, "masses_of_one_band_and_valley_in_HSE06": {"electron": {"density_of_states": 0.71, "harmonic_mean": 0.47}, "hole": {"density_of_states": 1.0, "harmonic_mean": 0.96}}}, "notes_on_the_results": {"notes_with_values_in_HSE06_unless_they_name_another_method": ["This Sb_Si(0) lies 0.67 eV above the lowest that was found at that charge, and so is metastable. The level between the two charges' lowest states is at 2.38 eV from the valence band's edge.", "In Sb_Si(0), Sb has left its site.", "Sb_Si(0) is never the lowest charge (a negative U), by at least 0.51 eV: +1 and -1 are equal at 2.90 eV from the valence band's edge.", "In Sb_Si(-1), Sb has left its site."]}, "run_times": ["HSE06 relaxation and search for lower electronic states in our DFT code, 4 runs (168 atoms): 14 to 24 s each on one H200.", "HSE06 in our DFT code: both charges' relaxations, the points of both curves, and the searches for lower electronic states (168 atoms): 135 s on one H200.", "HSE06 relaxation of the perfect supercell, and band edges in the primitive cell, in our DFT code (168 atoms): 27 s on one H200.", "HSE06 electron–phonon couplings with the band edges in our DFT code (168 atoms): 95 s on one H200.", "DD-r²SCAN in our DFT code: both charges' relaxations, the points of both curves, and the searches for lower electronic states (168 atoms): 142 s on one H200.", "DD-r²SCAN relaxation of the perfect supercell, and band edges in the primitive cell, in our DFT code (168 atoms): 17 s on one H200.", "HISS in our DFT code: both charges' relaxations, the points of both curves, and the searches for lower electronic states (168 atoms): 171 s on one H200.", "HISS relaxation of the perfect supercell, and band edges in the primitive cell, in our DFT code (168 atoms): 37 s on one H200.", "r²SCAN in our DFT code: both charges' relaxations, the points of both curves, and the searches for lower electronic states (168 atoms): 432 s on 32 vCPUs (AMD EPYC).", "r²SCAN relaxation of the perfect supercell, and band edges in the primitive cell, in our DFT code (168 atoms): 12 s on 32 vCPUs (AMD EPYC)."]}